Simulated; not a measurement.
{"formula": "NiO2", "space_group": "P-3m1", "property": "point defect", "of": {"defect": "O vacancy"}, "method": {"name": "r²SCAN+rVV10 supercell at one k-point, searched from several starting structures in PBEsol, corrected for its size, and set against HSE06's band edges", "program": "VASP 6.6.1, with our DFT code for the band edges and the permittivity, and pydefect 0.10.1 for the correction", "known_error": "Seven anion vacancies' levels were 0.6 eV from measured ones on average; formation energies were 0.5 eV off for Schottky and Frenkel pairs, nearly all in halides, and a like calculation of neutral oxygen vacancies was 0.8 eV off."}, "notes": ["Charges from +2 to −2 were calculated, in a supercell of 72 atoms whose images lie 9.6 Å apart. There, at one mean-value k-point, away from Γ, VASP relaxed eleven defect structures with PBEsol, and then, with r²SCAN+rVV10, the best at each charge that the defect held. A relaxation stops, often at its first step in the second functional, once it is predicted to gain under 4 meV more in the first or 8 meV in the second, and that gain is counted. One that runs out of steps may have up to 50 meV left. The size correction (after Kumagai and Oba) uses a static permittivity of 4.5 to 17.9 by axis.", "The remaining notes are on the crystal's structure and ground state.", "The gap in r²SCAN+rVV10 is typically 20 to 30% too narrow, by our tests."], "caution": "Some of these results are doubtful; see the notes after them.", "values": {"host_band_gap_eV": 2.48, "stable_charges": [1, 0, -1], "transition_levels": [{"charges": "+1/0", "above_valence_band_eV": 0.93, "below_conduction_band_eV": 1.55}, {"charges": "0/-1", "above_valence_band_eV": 1.79, "below_conduction_band_eV": 0.69}], "formation_energy_with_fermi_level_at_valence_band_top_eV": {"+1": 1.1, "0": 2.04, "-1": 3.82}, "formation_energy_with_fermi_level_in_mid_gap_eV": 2.04, "growth_for_these_energies": {"chemical_potentials_from_elements_at_0_K_eV": {"O": 0.0}, "in_equilibrium_with": ["the phases into which the crystal would decompose, in its place", "solid Ni₂O₃ (structure by analogy)"]}, "unpaired_electrons": {"+1": 1, "0": 0, "-1": 1}, "capture_of_a_carrier": {"charge_before": 1, "captures": "electron", "zero_phonon_line_eV": 1.55, "relaxation_energy_eV": 0.12, "mean_phonon_energy_meV": null, "huang_rhys_factor": null, "classical_barrier_to_nonradiative_capture_eV": null, "emission_peak_if_radiative_eV": 1.43, "emission_width_at_300_K_eV": 0.18}}, "structure": {"cell": {"a": 2.772, "c": 4.335}, "sites": [["Ni", "1a", 0, 0, 0], ["O", "2d", "1/3", "2/3", 0.2168]], "relaxed_in": "r²SCAN+rVV10", "starting_structure": "a calculated one from the Materials Project"}, "ground_state": {"method": "r²SCAN+rVV10", "program": "our DFT code", "energy_above_hull_meV_per_atom": 19, "magnetic_order": "none"}, "notes_on_the_results": {"notes": ["Aligned by the mean electrostatic potential, HSE06's valence-band top lies 0.80 eV below r²SCAN+rVV10's, and its conduction-band bottom 0.49 eV above r²SCAN+rVV10's, whose gap is 1.19 eV with the supercell's settings. Unless it is said below, a deep level stays put while those edges move, so its depth changes by that edge's shift.", "At a charge of +1, with one unpaired electron and 64% of the atoms' spin on three Ni and three O, its 3 nearest Ni (at first 1.86 Å away) move about 0.05 Å outwards. At a charge of 0, its 3 nearest Ni (at first 1.86 Å away) move by under 0.05 Å on average. At a charge of −1, with one unpaired electron and 66% of the atoms' spin on three Ni, its 3 nearest Ni (at first 1.86 Å away) move about 0.05 Å outwards.", "By these energies the crystal can't form from O₂ at 1000 K and 1 bar (−1.10 eV for O), so, of the growths that its competing phases allow, the one that needs the least of that gas is taken, whether or not it is the best. These energies put the crystal 8 meV per atom above its competing phases of other formulas, which is within the functional's error, so it is taken as level with them, which narrows the chemical potentials' range or fixes them.", "At a charge of +1 the defect can capture an electron from the conduction-band bottom, which frees 1.55 eV. The atoms then move, by 0.7 amu^½ Å in mass-weighted distance, and give 0.12 eV to phonons, so the emission peaks at 1.43 eV. Of that relaxation, 0.05 eV is the correction for the cell's size, mostly for the ions' polarisation beyond it. The motion and its forces are only those within the cell. They relax too little within the cell for the phonons' energy to be told from noise, but by a classical estimate the band is 0.18 eV wide at half its height at 300 K. As it came, that energy is 60 meV, for a Huang–Rhys factor of 1.9, which is only for information. The two states' parabolas cross 4.4 eV up, which is the classical barrier to capture without light. Any error in HSE06's gap passes into these energies. With so little relaxation the barrier can't be told from noise either. In our tests in GaN, this method's emission peaks were 0.15 to 0.9 eV too low.", "With the Fermi level at the valence-band top, the formation energy is 7.42 eV at a charge of −2. By these runs that charge is never stable, and in a larger cell the defect may not keep it.", "The host's Ni may turn high-spin beside a defect, which wasn't sought, so lower states may have been missed. In such a compound of Ni, HSE06's gap may be too wide as well as too narrow, and the levels' depths err with it. The edges' error also passes into the formation energies of charged states, and of those with a shallow or localised carrier."]}, "run_times": {"this_property": ["Our DFT code, r²SCAN single point, 2 runs (3 atoms): 4 s (384 k-points) and 4 s (1,521 k-points) on 4 vCPUs (AMD EPYC).", "Our DFT code, r²SCAN single point with band energies, 3 runs (3 atoms): from 4 s (384 k-points, bands at 256 k-points) to 4 s (756 k-points, bands at 4 k-points) on 4 vCPUs (AMD EPYC), summing to 12 s.", "Our DFT code, HSE06 single point with band energies (3 atoms, 600 k-points, bands at 5 k-points): 29 s on 16 vCPUs (AMD EPYC).", "Our DFT code, r²SCAN DFPT Γ-point phonons, permittivity and Born charges with their ground state (3 atoms, 847 k-points, further k-points of its own for the field's response): 17 s on 4 vCPUs (AMD EPYC).", "pydefect, finite-size charge corrections, 13 runs: 2 to 3 s each on 4 vCPUs, summing to 33 s.", "Its runs, timed or not, include those on the perfect crystal, and any on an element, but not those behind its hull of competing phases."]}}